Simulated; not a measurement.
{"formula": "C3H6N7NaO2", "space_group": "C2/c", "property": "surface energy and band edges", "of": {"face": "(1 1 -2)", "terminations": ["H (out of Na2H6), with H2O (out of CH2NO2) at 0.44 Å, N (out of HN2) at 0.65 Å, N at 0.79 Å, C (out of CN2) at 0.94 Å, CN at 1.27 Å, 2 N (out of CN2) at 1.43 Å, HN (out of HN2) at 1.79 Å, CHNO2 (out of CH2NO2) at 1.98 Å and Na2H6 at 2.55 Å beneath it as cut", "H (out of CH2NO2), with N (out of HN2) at 0.23 Å, N at 0.33 Å, C (out of CN2) at 0.53 Å, CN at 0.84 Å, 2 N (out of CN2) at 0.96 Å, HN (out of HN2) at 1.32 Å, CNO (out of CH2NO2) at 1.55 Å, Na2H5 (out of Na2H6) at 2.13 Å, CH2NO2 at 2.68 Å, HN2 at 2.89 Å, N at 3.05 Å, CN2 at 3.23 Å, CN at 3.37 Å, CN at 3.53 Å, CN2 at 3.68 Å, N at 3.88 Å, HN2 at 4.02 Å, CH2NO2 at 4.23 Å and Na2H6 at 4.81 Å beneath it as cut"]}, "method": {"name": "r²SCAN+rVV10 on a slab, with HSE06 for the band edges that are marked so", "program": "dft", "known_error": "In our tests on ten faces, ionisation energies were on average 0.4 eV off in HSE06 and 0.8 in r²SCAN, and up to 1.1 and 1.7 too low (MgO), and seven faces' affinities 0.3 and 0.4 eV off on average, and up to 0.9 and 1.2; the surface energy is untested."}, "notes": ["The band edges are the crystal's own, and leave out the face's states in the gap, which either side may hold.", "Layers, chains or molecules can stay where the learned potential left them, with forces under the limit, so the outer atoms' moves are unsure.", "The cut isn't flat, but goes round some atoms.", "The slab's two sides differ, so its energy and stress are their means, and any pair of numbers is in the order of the terminations.", "The slab is bare and stoichiometric. A learned potential (PET-OMat) chose its cut and starting positions, from which r²SCAN+rVV10 relaxed it, with its middle held. A reconstruction may have been missed.", "The remaining notes are on the crystal's structure and ground state.", "The gap in r²SCAN+rVV10 is typically 20 to 30% too narrow, by our tests."], "caution": "Some of these results are doubtful; see the notes after them.", "structure": {"cell": {"a": 12.855, "b": 10.727, "c": 12.511, "beta": 119.43}, "sites": [["Na", "4a", 0, 0, 0], ["Na", "4e", 0, 0.0069, 0.25], ["C", "8f", 0.0028, 0.4866, 0.8769], ["C", "8f", 0.1714, 0.3464, 0.7103], ["C", "8f", 0.2117, 0.4558, 0.2291], ["O", "8f", 0.0827, 0.1407, 0.4215], ["O", "8f", 0.0818, 0.1356, 0.9116], ["N", "8f", 0.0509, 0.4002, 0.4018], ["N", "8f", 0.0837, 0.3962, 0.9149], ["N", "8f", 0.1191, 0.4617, 0.6832], ["N", "8f", 0.1687, 0.4226, 0.4585], ["N", "8f", 0.1877, 0.4572, 0.966], ["N", "8f", 0.1868, 0.0164, 0.2194], ["N", "8f", 0.2129, 0.1429, 0.2315], ["H", "8f", 0.0542, 0.2269, 0.4045], ["H", "8f", 0.0831, 0.227, 0.9147], ["H", "8f", 0.1205, 0.2609, 0.6853], ["H", "8f", 0.1663, 0.1102, 0.9583], ["H", "8f", 0.1696, 0.1457, 0.4609], ["H", "8f", 0.1976, 0.356, 0.2215]], "relaxed_in": "r²SCAN+rVV10", "starting_structure": "a measured one from the Crystallography Open Database", "slab": {"atoms": 228, "thickness_A": 16.2, "surface_cell": {"a": 8.37, "b": 16.7, "gamma": 95.9}}}, "values": {"mean_surface_energy_J_per_m2": 0.27, "ionisation_energy_eV": [6.81, 7.16], "electron_affinity_eV": [2.25, 2.59], "ionisation_energy_hse06_eV": [7.27, 7.63], "electron_affinity_hse06_eV": [1.75, 2.11], "filled_surface_states_above_valence_top_eV": 0.44, "mean_tensile_surface_stress_averaged_over_directions_N_per_m": 0.1, "outer_atoms_move_out_from_slab_middle_A": [{"H": 0.11}, {"H": -0.12}]}, "ground_state": {"method": "r²SCAN+rVV10", "program": "dft", "energy_above_hull_meV_per_atom": 222, "magnetic_order": "none"}, "notes_on_the_results": {"notes": ["Relaxing moves H atoms by up to 2.2 Å, so the values are of a face that has rearranged, and may no longer end as it was cut.", "The cut breaks 2.9 Na–O (2.33 to 2.36 Å) and 1.4 Na–N (2.61 to 2.62 Å) bonds per nm², besides 2.9 H···N (1.86 to 1.95 Å) hydrogen bonds, for the two new faces together.", "Another cut of this face gives 0.28 J/m²."]}, "run_times": {"this_property": ["The learned potential PET-OMat, first guess at the structure, which DFT may not use (76 atoms): 35 s on 4 vCPUs (Intel Xeon).", "The learned potential PET-OMat, screening and relaxations of candidate slabs, 9 runs: from 7 s (at most 128 atoms) to 17 min (at most 200 atoms, 7 faces) on 16 vCPUs, summing to 60 min.", "r²SCAN+rVV10 single point, 29 runs: from 14 s (76 atoms, 30 k-points) to 9.9 min (228 atoms, 35 k-points, cell with vacuum) on 16 vCPUs, summing to 57 min.", "r²SCAN+rVV10 relaxation in a fixed cell, 7 runs (cell with vacuum): from 81 s (152 atoms, 2 k-points, 14 steps) to 6.1 min (152 atoms, 4 k-points, 43 steps) on 16 vCPUs (AMD EPYC), summing to 18 min.", "r²SCAN+rVV10 single point with band energies, 5 runs: from 5 s (76 atoms, 9 k-points, bands at 1 k-point) to 4.0 min (228 atoms, 6 k-points, bands at 17 k-points, cell with vacuum) on 16 vCPUs, summing to 10 min.", "HSE06 single point with band energies (76 atoms, 9 k-points, bands at 1 k-point): 23 s on 16 vCPUs (AMD EPYC).", "HSE06 single point, 3 runs (152 atoms, 2 k-points, cell with vacuum): 94 s to 2.0 min each on 16 vCPUs (AMD EPYC), summing to 5.2 min.", "Together these used 40 vCPU-hours.", "These runs were for 9 cuts of its faces together."]}}